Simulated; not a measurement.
{"what": "The passage of one V atom through graphene with a divacancy.", "series": ["Metals through graphene with a divacancy (the metal changes)", "V through openings in graphene (the opening changes)", "V through sheets with a divacancy (the sheet changes)"], "method": "Plane-wave PAW DFT in our DFT code, with a smooth cutoff about 390 eV, Gaussian smearing of 0.05 eV, a dipole correction and a search for lower electronic states at each minimum and top. Structures, and every value that names no other method, are from r²SCAN+rVV10 on a shifted 2×2 k-mesh, at its own lattice constant. The values of HSE06+rVV10, rev-vdW-DF2, RPBE are single points at those structures, and not their own minima or saddles. HSE06's rVV10 has our DFT code's own fitted damping. RPBE has no dispersion. Each value under energies includes the change that r²SCAN+rVV10 gave on a shifted 4×4 k-mesh. The periodic cell is neutral, with one guest, and the sheet free-standing, with no substrate, metal film or field. Energies are static, with no zero-point or thermal terms, and with collinear spin and no spin–orbit coupling.", "search": "The learned potential PET-MAD-S 1.6 proposed the structures: it dropped the atom on up to ten spots of each face (or of one, where they're alike) and put it at 16 random places in the sheet, all within 2.5 Å of the defect's middle, and relaxed 1 way through, of which 1 had its minima relaxed in DFT. The minima and tops given here were then relaxed in r²SCAN+rVV10, with every atom free and the cell fixed, the tops by a climbing elastic band. The atom was also dropped into the widest channel in r²SCAN+rVV10 itself. The path is the lowest over all those hops, which may be joined through copies by symmetry. Hops that looked far lower than the highest weren't climbed. No path was tried on which the atom stays behind in place of one of the sheet's, so a lower route may exist.", "lab_check": "The barriers are unchecked, as we found no measured one for a metal's passage through a known opening. Against related measurements, mostly on supported sheets or bulk crystals, r²SCAN+rVV10 missed two of our marks. Taking a top under the free atom's energy plus 0.3 eV as passable, it gave 4 of 5 reported outcomes (3 of them inferred with DFT's help), but not the only one that was blocked, Au at bilayer silica. For K on graphene it gave a binding 46% (0.46 eV) stronger, and a height just over 7% lower, than those on graphite, against marks of 25% and 7%. It met our marks on 6 bond lengths in graphene's holes (1.2% off on average; 4 are EXAFS fits of N-doped carbon powders) and on adatoms' sites and magnetism (5 of 6 right, but not Co's site).", "known_errors": "The search can miss a lower path or minimum. A second one, with other random starts and twice the effort, moved 5 of 58 random cases' barriers by over 0.1 eV: one down by 0.4 eV (53%), and four up by 8 to 14%. Another learned potential led DFT to a barrier over 0.1 eV lower in 2 of 27 (by 4 to 5%), and to such a deeper minimum in 1 of 28 (by 7% of its binding). Cells about twice as large moved 10 barriers by 0.05 eV on average (1.5% of their mean, but 45% of the smallest), and their binding energies by up to 7%, though the cases that depend most on the k-mesh weren't among them. In 4 cases VASP, on the same structures, differed by up to 0.02 eV in the barrier (at most 8%) and up to 0.13 eV in the binding energy (29% of that one).", "definitions": "A minimum counts if the guest has pulled none of the sheet's atoms from its place and lies within 3.3 Å of the defect's axis, or else only where no other was found. A landing is the lowest such one that an atom dropped from that side relaxed into, which can lie within the sheet, or at which the proposed paths stopped at over 0.5 Å from the middle on that side, if the way from there has the same top. A barrier is the path's top over that landing, so it leaves out the energy to get away again afterwards. The binding energy is the free atom's and the empty sheet's, less that of the deepest minimum that counts, which needn't lie on the path. A height is over the sheet's middle plane, as that lies about the atom. The solid metal is bcc V.", "empty_sheet": {"cell": "C70", "unstrained_lattice_constant_A": 2.455, "faces_are_alike": true, "widest_straight_channel_radius_to_the_nuclei_A": 1.77, "buckling_A": 0.01, "cell_moment_muB": {"r²SCAN+rVV10": 0.0, "HSE06+rVV10": 0.0, "rev-vdW-DF2": 0.0, "RPBE": 0.0}, "work_function_of_the_upper_face_eV": 4.47, "about": "This is the lowest form that was found from starts near the plain cut. One whose atoms have hopped to other sites could be lower.", "largest_move_as_the_opening_relaxed_A": 0.34}, "free_atom_moment_muB": {"r²SCAN+rVV10": 5.0, "HSE06+rVV10": 5.0, "rev-vdW-DF2": 5.0, "RPBE": 5.0}, "outcome": "In r²SCAN+rVV10 the opening holds the atom 5.6 eV more tightly than the perfect sheet does, so getting away costs more than passing.", "energies": {"barrier_from_above_eV": {"r²SCAN+rVV10": 0.85, "HSE06+rVV10": 0.71, "rev-vdW-DF2": 0.98, "RPBE": 1.04}, "binding_energy_eV": {"r²SCAN+rVV10": 6.67, "HSE06+rVV10": 6.3, "rev-vdW-DF2": 6.59, "RPBE": 5.62}, "top_over_the_free_atom_eV": {"r²SCAN+rVV10": -5.83, "HSE06+rVV10": -5.59, "rev-vdW-DF2": -5.61, "RPBE": -4.58}, "deepest_minimum_over_the_solid_metal_eV": {"r²SCAN+rVV10": -1.76}, "top_over_the_solid_metal_eV": {"r²SCAN+rVV10": -0.91}, "deepest_minimum_over_an_adatom_on_the_perfect_sheet_eV": {"r²SCAN+rVV10": -5.59, "HSE06+rVV10": -5.54, "rev-vdW-DF2": -5.32, "RPBE": -4.96}, "top_over_an_adatom_on_the_perfect_sheet_eV": {"r²SCAN+rVV10": -4.75, "HSE06+rVV10": -4.83, "rev-vdW-DF2": -4.34, "RPBE": -3.92}}, "agreement": {"barrier_from_above": "The 4 functionals span 0.33 eV (39% of r²SCAN+rVV10's value), and agree on the sign.", "binding_energy": "The 4 functionals span 1.05 eV (16% of r²SCAN+rVV10's value), and agree on the sign.", "top_over_the_free_atom": "The 4 functionals span 1.25 eV (21% of r²SCAN+rVV10's value), and agree on the sign."}, "rates": {"about": "log₁₀ of the passages a second of an atom at the upper landing, by Arrhenius's law with an assumed, and not calculated, attempt frequency of 10¹³ per second. It leaves out getting away on the far side, and the atom's leaving by easier ways.", "at_100_C": {"r²SCAN+rVV10": 1.5, "HSE06+rVV10": 3.4, "rev-vdW-DF2": -0.2, "RPBE": -1.0, "spread_in_decades": 4.5}, "at_400_C": {"r²SCAN+rVV10": 6.6, "HSE06+rVV10": 7.7, "rev-vdW-DF2": 5.7, "RPBE": 5.2, "spread_in_decades": 2.5}}, "landing_from_above": {"height_A": 0.75, "nearest_neighbours_A": {"C": [2.01, 2.01, 2.01, 2.01]}, "guest_hirshfeld_moment_muB": 1.01, "guest_bader_charge_e": 1.53, "sheet_bonds_opened": ["C–C from 1.81 to 2.54 Å", "C–C from 1.81 to 2.55 Å"], "largest_move_of_a_sheet_atom_A": 0.41, "cell_moment_muB": {"r²SCAN+rVV10": 1.0, "HSE06+rVV10": 1.0, "rev-vdW-DF2": 1.0, "RPBE": 1.0}, "work_function_of_the_upper_face_eV": 4.1}, "top_of_the_path": {"height_A": -0.07, "nearest_neighbours_A": {"C": [1.85, 1.85, 2.08, 2.08, 2.31, 2.31]}, "guest_hirshfeld_moment_muB": 1.11, "guest_bader_charge_e": 1.6, "sheet_bonds_opened": ["C–C from 1.81 to 2.61 Å", "C–C from 1.81 to 2.61 Å"], "largest_move_of_a_sheet_atom_A": 0.54, "cell_moment_muB": {"r²SCAN+rVV10": 1.0, "HSE06+rVV10": 1.0, "rev-vdW-DF2": 1.0, "RPBE": 1.0}, "work_function_of_the_upper_face_eV": 4.39, "energy_of_bending_the_sheet_alone_eV": 2.71}, "path": {"about": "From above to below, in r²SCAN+rVV10, without the finer mesh. Energies count from the landing from above, and the images' include the smearing's entropy.", "steps": [{"minimum_eV": 0.0, "height_A": 0.75, "nearest_neighbours_A": {"C": [2.01, 2.01, 2.01, 2.01]}}, {"hop": "climbed", "top_eV": 0.85, "images_height_A": [0.75, 0.66, -0.07, -0.7, -0.75], "images_eV": [0.0, 0.06, 0.85, 0.07, 0.0], "images_cell_moment_muB": [1.0, 1.0, 1.0, 1.0, 1.0]}, {"minimum_eV": 0.0, "height_A": -0.75, "nearest_neighbours_A": {"C": [2.01, 2.01, 2.01, 2.01]}}], "crosses_this_far_from_the_axis_A": 0.3}, "structures": {"about": "Cartesian positions in Å, from r²SCAN+rVV10, of the guest and of 24 of the sheet's atoms about its way.", "cell": [[14.728, 0.0, 0.0], [-7.364, 12.755, 0.0], [0.0, 0.0, 14.0]], "empty": ["C -1.94 2.46 0.00", "C -0.87 1.54 0.00", "C -1.89 3.87 0.00", "C 1.89 -3.87 0.01", "C 0.87 -1.54 0.00", "C 1.94 -2.46 0.00", "C 1.77 0.02 0.00", "C 3.10 -0.45 0.00", "C 0.43 2.20 0.00", "C 1.69 1.48 0.00", "C 0.53 3.72 0.00", "C 3.20 -1.84 0.01", "C 4.29 0.30 0.00", "C 2.95 2.32 0.00", "C -4.29 -0.30 0.00", "C -4.23 -1.71 0.00", "C -2.95 -2.32 0.00", "C -3.10 0.45 0.00", "C -1.77 -0.02 0.00", "C -3.20 1.84 0.00", "C -0.53 -3.72 0.00", "C 0.64 -4.52 0.00", "C -1.69 -1.48 0.00", "C -0.43 -2.20 0.00"], "landing_from_above": ["V 0.00 0.00 0.82", "C -1.80 2.47 0.05", "C -0.57 1.80 0.12", "C -1.83 3.89 0.00", "C 1.83 -3.89 0.00", "C 0.57 -1.80 0.12", "C 1.80 -2.47 0.05", "C 1.84 0.41 0.12", "C 3.04 -0.33 0.05", "C 0.62 2.52 0.08", "C 1.87 1.80 0.08", "C 0.62 3.93 0.03", "C 3.04 -1.76 0.04", "C 4.29 0.37 0.00", "C 3.09 2.50 0.03", "C -4.29 -0.37 0.00", "C -4.31 -1.78 0.00", "C -3.09 -2.50 0.03", "C -3.04 0.33 0.05", "C -1.84 -0.41 0.12", "C -3.04 1.76 0.04", "C -0.62 -3.93 0.03", "C 0.61 -4.62 0.00", "C -1.87 -1.80 0.07", "C -0.62 -2.52 0.07"], "top_of_the_path": ["V -0.14 -0.25 -0.18", "C -1.80 2.46 0.02", "C -0.55 1.78 0.06", "C -1.82 3.88 0.06", "C 1.87 -3.94 -0.11", "C 0.68 -1.90 -0.36", "C 1.89 -2.54 -0.19", "C 1.82 0.41 0.06", "C 3.03 -0.33 0.02", "C 0.63 2.53 0.11", "C 1.88 1.81 0.11", "C 0.63 3.93 0.11", "C 3.07 -1.77 -0.06", "C 4.28 0.36 0.06", "C 3.09 2.51 0.11", "C -4.35 -0.35 -0.11", "C -4.32 -1.77 -0.10", "C -3.09 -2.49 -0.15", "C -3.14 0.36 -0.18", "C -1.99 -0.36 -0.35", "C -3.07 1.77 -0.06", "C -0.61 -3.92 -0.15", "C 0.62 -4.63 -0.10", "C -1.88 -1.76 -0.30", "C -0.58 -2.51 -0.30"]}, "run_times": ["relaxation with r²SCAN+rVV10 in our DFT code (2 atoms): 4 s on 8 vCPUs (AMD EPYC).", "starting structures, relaxed by the learned potential PET-MAD-S 1.6 (70 atoms): 71 s on 4 vCPUs (AMD EPYC).", "r²SCAN+rVV10 relaxations in our DFT code, with searches for lower electronic states, 21 runs (70 to 71 atoms): 85 to 297 s each on 16 vCPUs (AMD EPYC).", "a search for resting places and paths, by the learned potential PET-MAD-S 1.6 (71 atoms): 183 s on 8 vCPUs (AMD EPYC).", "r²SCAN+rVV10 climbing elastic band in our DFT code, with a search for lower electronic states at its top (71 atoms): 551 s on 16 vCPUs (AMD EPYC).", "single points in our DFT code, with searches for lower electronic states, by r²SCAN+rVV10, rev-vdW-DF2, RPBE, 4 runs (1 to 71 atoms): 229 to 473 s each on 16 vCPUs (AMD EPYC, Intel Xeon).", "HSE06+rVV10 single point in our DFT code, started from r²SCAN+rVV10's, with searches for lower electronic states, 4 runs (1 to 71 atoms): 19 to 30 s each on one H200.", "single points in our DFT code, with searches for lower electronic states, by r²SCAN+rVV10 (70 atoms): 180 s on 16 vCPUs (AMD EPYC).", "r²SCAN+rVV10 relaxation of the solid metal in our DFT code (1 atoms): 21 s on 8 vCPUs (AMD EPYC)."]}